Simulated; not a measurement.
{"formula": "Nb2W", "space_group": "I4/mmm", "property": "plasma frequency and Fermi velocity", "method": {"name": "r²SCAN", "program": "The DFT code and BoltzTraP2 26.3.1", "known_error": "In our tests on 28 metals, its plasma frequencies missed the measured ones by 13% in the median and were mostly too high, most of all in the magnets Fe and FeSn, at 1.7 and 2.6 times the measured."}, "notes": ["BoltzTraP2 interpolated the bands from 338 irreducible k-points. The sums over the Fermi surface are at 300 K, without spin–orbit coupling. The plasma frequency is Drude's, unscreened. All electrons are taken to have one mean free path λ, which isn't calculated. Correlations that make electrons heavier are left out."], "structure": {"cell": {"a": 3.238, "c": 9.846}, "sites": [["Nb", "4e", 0, 0, 0.3382], ["W", "2a", 0, 0, 0]], "relaxed_in": "r²SCAN", "starting_structure": "a calculated one from the Alexandria database"}, "values": {"plasma_frequency_eV": 7.39, "rms_fermi_velocity_1e5_m_per_s": 5.87, "resistivity_times_mean_free_path_1e-16_ohm_m2": 6.06, "lowest_plasma_frequency_eV": 6.28, "highest_plasma_frequency_eV": 7.88, "resistivity_times_mean_free_path_along_best_axis_1e-16_ohm_m2": 5.35, "resistivity_times_mean_free_path_along_worst_axis_1e-16_ohm_m2": 8.26}, "ground_state": {"method": "r²SCAN", "program": "dft", "energy_above_hull_meV_per_atom": 14, "magnetic_order": "none"}, "notes_on_the_results": {"notes": ["The plasma frequency is 7.88 eV in the ab plane and 6.28 along c, with a root mean square of 7.39.", "The resistivity times λ is 5.35 × 10⁻¹⁶ Ω m² in the ab plane and 8.26 along c, with a harmonic mean of 6.06."]}, "run_times": {"this_property": ["r²SCAN single point with band energies, 3 runs (3 atoms, 864 k-points): from 5 s (bands at 153 k-points) to 7 s (bands at 320 k-points) on 4 vCPUs (AMD EPYC), summing to 19 s.", "BoltzTraP2, band interpolation and Boltzmann transport, 2 runs (3 atoms, 6 bands): 9 s (153 irreducible k-points) and 10 s (338 irreducible k-points) on 4 vCPUs (AMD EPYC).", "Together these used 2.5 vCPU-minutes."]}}